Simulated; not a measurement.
{"formula": "Ac2NI2Cl", "space_group": "Ibam", "property": "electric field gradients and quadrupole couplings", "method": {"name": "r²SCAN+rVV10", "program": "dft", "known_error": "In our tests on 74 crystals, 83 quadrupole couplings of various elements lay typically 10% from the measured ones, and within 25% four times in five, though small ones can be far off."}, "notes": ["The gradients are for atoms at rest. Vzz is the tensor's principal value of largest size. A coupling is the size of eQVzz/h, for the isotope's tabulated quadrupole moment Q (Stone, IAEA, INDC(NDS)-0833, 2021).", "Spin–orbit coupling is left out, which can move the gradients at and beside I. In our tests it moved some heavy elements' by next to nothing, and Bi's in Bi₂Se₃ by over half.", "We haven't compared a gradient at Ac with measurement, so the known error doesn't cover it.", "The remaining notes are on the crystal's structure and ground state.", "The gap of a halide in r²SCAN+rVV10 is typically 25 to 35% too narrow, by our tests.", "With spin–orbit coupling a gap in r²SCAN+rVV10 is usually too narrow, so it needn't be nearer the real one than the gap without."], "caution": "Some of these results are doubtful; see the notes after them.", "structure": {"cell": {"a": 6.93, "b": 16.162, "c": 6.505}, "sites": [["Ac", "8j", 0.183, 0.0842, 0], ["N", "4a", 0, 0, 0.25], ["I", "8j", 0.2549, 0.8163, 0], ["Cl", "4b", 0.5, 0, 0.25]], "relaxed_in": "r²SCAN+rVV10", "starting_structure": "a calculated one from the Alexandria database"}, "values": {"sites": {"Ac": {"Vzz_1e21_V_per_m2": 17.7, "asymmetry": 0.38}, "N": {"Vzz_1e21_V_per_m2": -0.6, "asymmetry": 0.06, "isotope": "14N", "quadrupole_coupling_size_MHz": 0.295, "highest_NQR_line_MHz": 0.225}, "I": {"Vzz_1e21_V_per_m2": -7.17, "asymmetry": 0.92, "isotope": "127I", "quadrupole_coupling_size_MHz": 119, "highest_NQR_line_MHz": 32.0}, "Cl": {"Vzz_1e21_V_per_m2": 3.38, "asymmetry": 0.28, "Vzz_axis": "along a", "isotope": "35Cl", "quadrupole_coupling_size_MHz": 6.67, "highest_NQR_line_MHz": 3.38}}}, "ground_state": {"method": "r²SCAN+rVV10", "program": "dft", "energy_above_hull_meV_per_atom": 0, "magnetic_order": "none"}, "notes_on_the_results": {"notes": ["By Löwdin's projections, Cl's p orbital along the axis of Vzz holds 1.73 electrons, and the two across it 1.80 each on average. These counts move charge from anions to cations, so they compare only between sites with like neighbours, and to about 0.03 electron. In our tests an imbalance of under 0.2 electron followed the gradient poorly.", "Where the asymmetry is near 1, Vzz's sign and axis say little."]}, "run_times": {"this_property": ["r²SCAN+rVV10 single point with electric field gradients (12 atoms, 120 k-points): 36 s on 4 vCPUs (AMD EPYC).", "r²SCAN+rVV10 single point (12 atoms, 120 k-points): 44 s on 4 vCPUs (AMD EPYC).", "Together these used 5.3 vCPU-minutes."]}}